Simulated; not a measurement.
{"formula": "Y1.792Sc0.208O3", "space_group": "Ia-3", "property": "random alloy", "of": {"alloy": "(Y1-xScx)2O3", "x": 0.104}, "method": {"name": "r²SCAN on a special quasirandom cell of 120 atoms, at 0 K and without the entropy of mixing; the gap is HSE06's without spin–orbit coupling, self-consistent on one k-point, plus what a dense mesh adds in the end members, and with degenerate band edges averaged", "program": "The DFT code, and icet 4.0 for the arrangement", "known_error": "In our tests on crystals other than halides to which it gave 4 to 6 eV, HSE06 missed 14 measured band gaps by 0.4 eV on average, nearly always too narrow, and 28 edges of absorption by as much, either way; in 15 alloys, mostly of tetrahedral semiconductors, its bowing was 0.2 eV off on average."}, "notes": ["In our tests two codes' mixing energies differed by up to 1.3 meV per atom, which here would be 0.03 eV in the interaction parameter.", "The distances are means over each shared site's 6 nearest atoms.", "Sc is spread evenly over 2 kinds of site, though real atoms may prefer one.", "The formation energy is relative to hcp Y (ferromagnetic in r²SCAN, unlike the real metal; the moments lower it by about 40 meV per atom), hcp Sc (ferromagnetic in r²SCAN, unlike the real metal; the moments lower it by about 40 meV per atom) and O₂ molecules.", "Our list of phases has no other structure of this formula, so none was compared.", "Coordinates of k are in the reciprocal axes of the conventional cell."], "values": {"band_gap_eV": 5.65, "band_gap_with_spin_orbit_eV": 5.65, "gap_type": "indirect", "valence_top_at": "near k = (0.53, 0, 0)", "conduction_bottom_at": "Γ", "least_direct_gap_eV": 5.73, "end_members_gaps_in_this_structure_eV": {"Y2O3": 5.65, "Sc2O3": 5.69}, "mixing_energy_meV_per_atom": 11.8, "interaction_parameter_eV_per_shared_site": 0.315, "formation_energy_eV_per_atom": -3.858, "density_g_per_cm3": 4.93, "volume_Å3_per_atom": 14.6, "volume_above_vegards_law_percent": 0.0, "mean_nearest_neighbour_distances_Å": {"Y–O": 2.28, "Sc–O": 2.18}}, "structure": {"cell": {"a": 10.531}, "sites": [[{"Y": 0.896, "Sc": 0.104}, "8a", 0, 0, 0], [{"Y": 0.896, "Sc": 0.104}, "24d", 0.2826, 0, 0.25], ["O", "48e", 0.0983, 0.1411, 0.6299]], "relaxed_in": "r²SCAN", "starting_structure": "one between the relaxed Y2O3 and Sc2O3, both begun in the structure of Y2O3, which is a measured one from the Crystallography Open Database"}, "ground_state": {"method": "r²SCAN", "program": "dft", "energy_above_hull_meV_per_atom": 14}, "notes_on_the_results": {"notes": ["The structure is the supercell's average, in Y2O3's symmetry, and the atoms lie up to 0.14 Å from its sites. A learned potential took the relaxation's first steps, and DFT finished it."]}, "run_times": {"this_property": ["The learned potential PET-MAD, first guess at the structure, which DFT may not use, 2 runs (40 atoms): 11 to 13 s each on 4 vCPUs.", "r²SCAN single point, 5 runs (40 atoms): from 15 s (4×4×4 k-mesh) to 53 s (3×3×3 k-mesh, spin-polarised) on 4 vCPUs, summing to 2.6 min.", "r²SCAN single point (40 atoms, 5×5×5 k-mesh): 6 s on 16 vCPUs (AMD EPYC).", "r²SCAN relaxation, 3 runs: from 12 s (40 atoms, 3×3×3 k-mesh, 4 steps) to 7.5 min (120 atoms, 2×2×2 k-mesh, 5 steps) on 16 vCPUs (AMD EPYC), summing to 7.9 min.", "r²SCAN single point with band energies, 2 runs (40 atoms, 3×3×3 k-mesh): 2 s (bands at 12 k-points) and 3 s (bands at 26 k-points) on one H100 GPU.", "r²SCAN single point with band energies, 2 runs: 11 s (40 atoms, 3×3×3 k-mesh, bands at 25 k-points) and 4.8 min (120 atoms, 1 k-point, bands at 14 k-points) on 16 vCPUs (AMD EPYC).", "r²SCAN single point with band energies, 3 runs (40 atoms): from 16 s (3 k-points, bands at 3 k-points) to 20 s (3×3×3 k-mesh, bands at 2 k-points) on 4 vCPUs (Intel Xeon), summing to 53 s.", "The learned potential PET-MAD, relaxations of the shaken end members, with the choice of their supercell (120 atoms): 32 s on 4 vCPUs (Intel Xeon).", "HSE06 single point with band energies, 4 runs (40 atoms, bands at 3 k-points): from 2.3 min (3×3×3 k-mesh) to 2.9 min (2×2×2 k-mesh) on 16 vCPUs, summing to 11 min.", "icet and the learned potential PET-MAD, search for a special quasirandom structure, and its relaxation to start DFT from (120 atoms): 39 s on 4 vCPUs (Intel Xeon).", "r²SCAN+SOC single point with band energies, 2 runs (40 atoms, 3 k-points, bands at 3 k-points): 90 s to 1.8 min each on 16 vCPUs (Intel Xeon).", "HSE06 single point with unfolded bands (120 atoms, 1 k-point, bands at 3 k-points): 26 min on 16 vCPUs (AMD EPYC).", "Together these used 14 vCPU-hours and 5 s of an H100.", "Its runs, timed or not, include those on its pure end members."]}}